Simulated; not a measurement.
{"formula": "AuGa4S7", "space_group": "Pmn2_1", "property": "Bader charges", "method": {"name": "r²SCAN+rVV10, with Bader's analysis of the density", "program": "our DFT code", "known_error": "In our tests on over 100 crystals, our DFT code's and VASP's mean charges of an element differed by 0.01 e in the median, and by about 0.3 e at most, in perchlorates, where our DFT code's match a calculation with all the electrons."}, "notes": ["Sites are numbered by element in the order of the structure's list, and are given only where an element's atoms differ by 0.05 e or more.", "A Bader charge is not an oxidation state: in a salt it's usually smaller, and in an alloy it also counts how the atoms share the space.", "Our own script averages the atoms' charges, and gives any maximum of the density on a bond between two like atoms of a non-metal or metalloid to those atoms.", "The values leave out spin–orbit coupling.", "The remaining notes are on the crystal's structure and ground state.", "r²SCAN+rVV10 can choose the wrong magnetic order, or give one to a crystal that really has none."], "caution": "The crystal's structure or ground state is in some doubt; see the notes after the results.", "values": {"mean_charges_e": {"Au": 0.27, "Ga": 1.31, "S": -0.78}, "charges_of_unlike_sites_e": {"S1": -0.74, "S2": -0.79, "S3": -0.7, "S4": -0.89}, "mean_basin_volumes_Å3": {"Au": 29.8, "Ga": 12.5, "S": 28.2}}, "structure": {"cell": {"a": 14.37, "b": 6.581, "c": 6.122}, "sites": [["Au", "2a", 0, 0.1443, 0], ["Ga", "4b", 0.1284, 0.6692, 0.1243], ["Ga", "4b", 0.2453, 0.8288, 0.6], ["S", "2a", 0, 0.7921, 0.9485], ["S", "4b", 0.119, 0.6658, 0.4853], ["S", "4b", 0.1334, 0.3538, 0.9606], ["S", "4b", 0.244, 0.1607, 0.4784]], "relaxed_in": "r²SCAN+rVV10", "starting_structure": "a calculated one from the Alexandria database"}, "ground_state": {"method": "r²SCAN+rVV10", "program": "our DFT code", "energy_above_hull_meV_per_atom": 133, "magnetic_order": "antiferromagnetic"}, "notes_on_the_results": {"notes": ["The basins leave out 4% of the cell, where the density is under 0.001 electrons per bohr³.", "The remaining notes are on the crystal's structure and ground state.", "The ground state's band edges weren't searched for again with spin–orbit coupling, so its gap with that may be too wide.", "In r²SCAN+rVV10, a gap as narrow as this crystal's is often half the real one, or less."]}, "run_times": {"this_property": ["Our DFT code, r²SCAN+rVV10 single point with Bader charges (48 atoms, 84 k-points, spin-polarised): 7.0 min on 16 vCPUs (AMD EPYC)."]}}